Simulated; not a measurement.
{"formula": "ScTi2InN", "space_group": "P4/mmm", "property": "relaxed structure and formation energy", "method": {"name": "r²SCAN", "program": "dft", "known_error": "On compounds other than oxides and halides in our tests, it missed measured formation enthalpies by 0.06 eV per atom and volumes by 1.6% on average. Its competing phases and elements may have used any of our builds. Put on one zero, their energies agreed within 0.13 meV per atom in nine of ten, but about one magnetic run in fifty ended in another state."}, "notes": ["A learned potential took the relaxation's first steps, and DFT finished it. No distortion of lower symmetry was looked for, except any that an order of spins or orbitals brings, so the crystal may be unstable against one.", "The hull is built from a list of measured and predicted phases of these elements, in the same method. Most of those were relaxed by a learned potential and then loosely by DFT, which in a few left the potential's cell as it was.", "In our tests the cohesive energies of 22 transition metals missed by 0.4 eV per atom on average, and a compound carries its elements' errors in proportion.", "The states at the Fermi level are averaged over about 0.1 eV.", "Our list of phases has no other structure of this formula, so none was compared.", "r²SCAN can give a metal moments that are too large, or that the real one lacks, and can choose the wrong order."], "values": {"formation_energy_eV_per_atom": -1.054, "energy_above_hull_meV_per_atom": 43, "cohesive_energy_eV_per_atom": 5.17, "band_gap_eV": 0.0, "states_at_fermi_level_per_eV_per_atom": 0.52, "unenhanced_sommerfeld_coefficient_mJ_per_K2_per_mol_of_atoms": 1.22, "density_g_per_cm3": 5.7, "volume_Å3_per_atom": 15.71, "magnetic_order": "antiferromagnetic", "kind_of_order_is_decided_in_this_method": true, "net_moment_μB_per_formula_unit": 0.0, "dimensions_of_bonding": 3, "is_polar": false, "nearest_neighbours_Å": {"Ti–N": 2.09, "Sc–N": 2.24, "Sc–In": 2.96}, "neighbours": {"Sc": "2 N at 2.24 Å (180° apart), 4 In at 2.96 Å and 8 Ti at 3.07 Å", "Ti": "2 N at 2.09 Å (180° apart), 4 Ti at 2.96 Å, 4 Sc at 3.07 Å and 4 In at 3.07 Å", "In": "4 Sc at 2.96 Å and 8 Ti at 3.07 Å [cuboctahedron]", "N": "4 Ti at 2.09 Å and 2 Sc at 2.24 Å [NTi₄Sc₂ octahedron]"}, "lowest_mixture_of_other_formulas": [{"formula": "Ti2N", "space_group": "P4_2/mnm", "share_of_atoms": 0.6, "formation_energy_eV_per_atom": -1.458, "structure_is_from": "the Materials Project"}, {"formula": "ScIn", "space_group": "P4/mmm", "share_of_atoms": 0.4, "formation_energy_eV_per_atom": -0.556, "structure_is_from": "the Materials Project"}], "energy_above_that_mixture_meV_per_atom": 43}, "structure": {"cell": {"a": 4.184, "c": 4.487}, "sites": [["Sc", "1a", 0, 0, 0], ["Ti", "2e", 0, 0.5, 0.5], ["In", "1c", 0.5, 0.5, 0], ["N", "1b", 0, 0, 0.5]], "relaxed_in": "r²SCAN", "before_relaxation": {"source": "a calculated one from the Alexandria database", "space_group": "P4/mmm", "cell": {"a": 4.213, "c": 4.453}, "sites": [["Sc", "1a", 0, 0, 0], ["Ti", "2e", 0, 0.5, 0.5], ["In", "1c", 0.5, 0.5, 0], ["N", "1b", 0, 0, 0.5]]}}, "notes_on_the_results": {"notes": ["The formation energy is relative to hcp Sc (ferromagnetic in r²SCAN, unlike the real metal; the moments lower that metal by about 40 meV per Sc atom), ω-Ti (lower in r²SCAN than its usual form), tetragonal In and N₂ molecules."]}, "run_times": {"relaxation_and_ground_state": ["The learned potential PET-MAD, first guess at the structure, which DFT may not use (5 atoms): 11 s on 4 vCPUs (AMD EPYC).", "r²SCAN single point, 14 runs: from 6 s (5 atoms, 108 k-points, spin-polarised) to 45 s (20 atoms, 108 k-points, spin-polarised, light settings) on 4 vCPUs (AMD EPYC), summing to 3.8 min.", "r²SCAN single point, 3 runs (spin-polarised): from 15 s (10 atoms, 576 k-points) to 26 s (20 atoms, 288 k-points) on 16 vCPUs (AMD EPYC), summing to 61 s.", "r²SCAN relaxation (5 atoms, 490 k-points, spin-polarised, 5 steps): 19 s on 4 vCPUs (AMD EPYC).", "r²SCAN relaxation, 3 runs (spin-polarised): from 20 s (10 atoms, 294 k-points, 6 steps) to 44 s (20 atoms, 288 k-points, 4 steps) on 16 vCPUs (AMD EPYC), summing to 91 s.", "r²SCAN single point (10 atoms, 196 k-points, spin-polarised, light settings): 46 s on 4 vCPUs (AMD EPYC).", "r²SCAN single point with band energies (20 atoms, 288 k-points, bands at 93 k-points, spin-polarised): 41 s on 16 vCPUs (AMD EPYC).", "Together these used 72 vCPU-minutes."]}}